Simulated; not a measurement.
{"formula": "ZnSe", "crystal": "ZnSe", "space_group": "F-43m", "property": "how much a point defect lowers the lattice thermal conductivity", "of": {"defect": "F on Se's site", "site": "4c (0.25, 0.25, 0.25)", "charge": 1, "unpaired_electrons": 0, "guest's_distance_from_that_site_in_r²SCAN_Å": 0.62, "masses_amu": {"F": 19.0, "Se": 79.0}, "1e20_per_cm3_as_percent_of_the_atoms": 0.23}, "series": ["Defects on Se's site in ZnSe, at a charge of +1, as scatterers of heat", "F on Se's site in ZnSe, at each charge, as a scatterer of heat", "F on Se's site in different crystals, at a charge of +1, as a scatterer of heat"], "method": {"programs": "VASP 6.6.1 for the forces, phono3py 4.13 for three-phonon scattering and the Boltzmann equation, FourPhonon 1.3 for four-phonon scattering, and our own scripts for the sum over the three lowest branches, isotope scattering (by Tamura's formula), relaxations, force constants and T-matrix", "steps": ["The defect's spin and starting structure were taken from a separate search of ours in VASP, among several structures. By that search's energies in r²SCAN, set against HSE06's band edges, this is its stable charge for Fermi levels from 0 to 1.98 eV above the valence-band top, in a gap of 2.42 eV.", "It was relaxed in r²SCAN in supercells of 64 and 216 sites, and from r²SCAN's structure in HSE06 and in PBEsol in 64, each at that method's own lattice constants, in a uniform background charge. Since one k-point can distort a defect in the small supercell, r²SCAN relaxed it there with 4 symmetric ones, and the force that one alone then leaves was taken out of the other two methods' relaxations. Its distances and stretching constants are given for the large supercell in r²SCAN, and for the small one in the other two.", "In each of those, force constants were calculated for the guest and its first neighbours, and for any far-moved or spin-bearing atoms and their neighbours, by moves of ±0.02 Å, with symmetry used for equivalent atoms. In r²SCAN's small supercell that was done for the nearest 17 atoms, out to about the second neighbours, and every method takes the outer ones' part from there. HSE06 and PBEsol take the change from the small supercell to the large one from r²SCAN. Further out, to about 11 Å, the change in the force constants comes from the defect's strain and the pure crystal's third-order constants.", "Each phonon's rate of scattering is the T-matrix's, which holds to all orders for one defect in an endless crystal (after Mingo and others, 2010). It's averaged over the defect's orientations, multiplied by the concentration, and added to the phonon's other rates. A rate that is given for a frequency is a weighted mean over the phonons within about 12% of it, each scaled to it as the fourth power (or within about 20% and as the square, for the pure crystal's). So near a sharp resonance it can be far from the rate at that very frequency. Mass and bonds interfere, so their separate parts don't add up to the whole. A resonance here is a frequency at which one scattering channel's phase shift rises through an odd multiple of π/2, where that channel scatters as strongly as it can. It may be sharp or very broad, and is counted only if the shift goes on by at least 0.1π before it falls back. The shifts are found with the crystal's spectrum smoothed over about 0.2% of its highest frequency, so a resonance that needs a sharper feature of that spectrum, such as a flat band's edge, isn't counted. In 200 tests on coarser grids of frequencies and wavevectors, 96% gave the same result within 3%. In the others the lowest resonance moved by up to 60%, or was found on only one grid.", "The pure crystal was relaxed in each method, at 0 K and with no thermal expansion. HSE06's was relaxed in r²SCAN with the hybrid's change in the forces and stress added, as found in a supercell of 64 atoms.", "Its harmonic force constants come from moving each atom by ±0.02 Å, in r²SCAN in a supercell of 216 atoms. HSE06's and PBEsol's are those, plus the method's own difference from r²SCAN in 64 atoms. Each supercell has one k-point, away from Γ, and a cutoff of 420 eV. The dipoles' long-range part has VASP's Born charges in PBEsol, and the electronic permittivity in r²SCAN from our DFT code. It's multiplied by 1.04 in HSE06 and 0.86 in PBEsol, as fitted to their distant force constants.", "Its third- and fourth-order constants were fitted to the forces in small, randomly shaken supercells, in r²SCAN and in PBEsol. HSE06 has no fit of its own. It takes r²SCAN's, with the third order multiplied by 0.97, the ratio of the two methods' cubic forces in one shaken supercell.", "The conductivity is the lattice's alone, with three-phonon, four-phonon and natural isotope scattering, and is a mean over directions unless one is named. Relaxation times were summed over a mesh of 29,791 wavevectors, except in the three lowest branches, which our own script summed over 6,000 distinct ones that crowd towards Γ. There the three- and four-phonon rates are interpolated, with the three-phonon ones near Γ calculated on meshes two and four times as fine. For longer waves than were calculated, both are taken to fall as the square of the frequency. What the full solution of the Boltzmann equation adds to the relaxation times' result was taken from a mesh of 9,261 wavevectors, and the tunnelling between branches was added."], "known_error": "This method missed our pass mark against measurements at 300 K. For 11 impurities that give few free carriers, r²SCAN's added thermal resistivity is typically off by a factor of 1.6, either way, where the mark was 1.5. The worst three are off by 2.5 to 3, and the conductivity itself typically by 22%. Of 21 pairs of their samples that differ clearly, 15 are in the right order. A twelfth impurity gave no result. It's much worse for dopants that give free carriers. For five in Si, 3C-SiC and GaN, the measured added resistivity is typically four times r²SCAN's, and can be far more, probably because the carriers' own scattering is left out. So these values aren't those of a crystal with that many free carriers. The change in the force constants is cut off beyond the nearest atoms, in every method alike. Against r²SCAN's own forces for a frozen sound wave, on ten dopants, that put the bonds' part of the scattering off by about 10% in the middle of the acoustic band, and by a typical factor of 1.5 (2.7 at worst) at the lowest frequencies tested, either way. Against published calculations of 12 defects, r²SCAN's added resistivity is within 40% for nine. For three shallow dopants it's about two to four times smaller than theirs, which we haven't explained."}, "results": {"r²SCAN": {"mean_conductivity_at_300_K_without_free_carriers_W_per_m_K": {"pure": 18.6, "1e17 per cm³": 18.6, "1e18 per cm³": 18.2, "1e19 per cm³": 15.7, "1e20 per cm³": 9.13, "1e21 per cm³": 3.61}, "defects_per_cm3_that_lower_it_by": {"a tenth": 5.6e+18, "half": 9.4e+19}, "with_1e20_defects_per_cm3": {"fall_at_300_K_percent": 51, "added_thermal_resistivity_at_300_K_m_K_per_kW": 56, "conductivity_at_300_K_with_part_of_the_scattering_W_per_m_K": {"the change of mass alone": 17.3, "the change of the bonds alone": 9.14}, "other_conductivities_W_per_m_K": {"at 200 K": {"pure": 30.1, "with_defects": 12.3}, "at 400 K": {"pure": 13.2, "with_defects": 7.3}, "at 600 K": {"pure": 8.05, "with_defects": 5.19}, "with boundaries that limit free paths to 20 nm, at 300 K": {"pure": 4.23, "with_defects": 3.04}, "with boundaries that limit free paths to 100 nm, at 300 K": {"pure": 8.59, "with_defects": 4.74}, "with boundaries that limit free paths to 1000 nm, at 300 K": {"pure": 14.4, "with_defects": 6.57}}, "below_which_half_of_the_heat_is_carried_by_relaxation_times_at_300_K": {"frequency_THz": {"pure": 1.4}, "free_path_nm": {"pure": 110}}, "mean_scattering_rates_of_phonons_at_300_K_per_ns": {"0.5 THz": {"by_their_mass_alone": 0.014, "in_the_pure_crystal": 4.4}, "1 THz": {"by_their_mass_alone": 0.25, "in_the_pure_crystal": 9.2}, "1.5 THz": {"by_their_mass_alone": 1.5, "in_the_pure_crystal": 32}, "2 THz": {"by_their_mass_alone": 6.8, "in_the_pure_crystal": 72}}}, "lowest_resonance": {"frequency_THz": 1.3}, "the_guest's_neighbours": [{"to": "2 Zn", "distance_Å": 2.02, "stretching_constant_eV_per_Å2": 3.1}, {"to": "2 Zn", "distance_Å": 3.34, "stretching_constant_eV_per_Å2": -0.5}], "Se's_neighbours_in_the_pure_crystal": [{"to": "4 Zn", "distance_Å": 2.45, "stretching_constant_eV_per_Å2": 3.9}], "principal_stiffnesses_against_moving_that_atom_alone_eV_per_Å2": {"F": [1.4, 3.1, 7.4], "Se in the pure crystal": [8.8, 8.8, 8.8]}}, "HSE06": {"mean_conductivity_at_300_K_without_free_carriers_W_per_m_K": {"pure": 17.9, "1e17 per cm³": 17.8, "1e18 per cm³": 17.6, "1e19 per cm³": 15.5, "1e20 per cm³": 9.21, "1e21 per cm³": 3.68}, "defects_per_cm3_that_lower_it_by": {"a tenth": 7.2e+18, "half": 1.1e+20}, "with_1e20_defects_per_cm3": {"fall_at_300_K_percent": 48, "added_thermal_resistivity_at_300_K_m_K_per_kW": 53, "conductivity_at_300_K_with_part_of_the_scattering_W_per_m_K": {"the change of mass alone": 16.5, "the change of the bonds alone": 9.02}, "other_conductivities_W_per_m_K": {"at 200 K": {"pure": 29.0, "with_defects": 12.4}, "at 400 K": {"pure": 12.7, "with_defects": 7.39}, "at 600 K": {"pure": 7.69, "with_defects": 5.21}, "with boundaries that limit free paths to 20 nm, at 300 K": {"pure": 4.2, "with_defects": 3.02}, "with boundaries that limit free paths to 100 nm, at 300 K": {"pure": 8.48, "with_defects": 4.76}, "with boundaries that limit free paths to 1000 nm, at 300 K": {"pure": 14.0, "with_defects": 6.74}}, "below_which_half_of_the_heat_is_carried_by_relaxation_times_at_300_K": {"frequency_THz": {"pure": 1.5}, "free_path_nm": {"pure": 100}}, "mean_scattering_rates_of_phonons_at_300_K_per_ns": {"0.5 THz": {"by_their_mass_alone": 0.015, "in_the_pure_crystal": 4.5}, "1 THz": {"by_their_mass_alone": 0.26, "in_the_pure_crystal": 9.8}, "1.5 THz": {"by_their_mass_alone": 1.5, "in_the_pure_crystal": 32}, "2 THz": {"by_their_mass_alone": 6.9, "in_the_pure_crystal": 69}}}, "lowest_resonance": {"frequency_THz": 2.9}, "the_guest's_neighbours": [{"to": "2 Zn", "distance_Å": 2.03, "stretching_constant_eV_per_Å2": 3.1}, {"to": "2 Zn", "distance_Å": 3.41, "stretching_constant_eV_per_Å2": -0.5}], "Se's_neighbours_in_the_pure_crystal": [{"to": "4 Zn", "distance_Å": 2.47, "stretching_constant_eV_per_Å2": 3.8}], "principal_stiffnesses_against_moving_that_atom_alone_eV_per_Å2": {"F": [1.4, 3.1, 7.5], "Se in the pure crystal": [8.6, 8.6, 8.6]}}, "PBEsol": {"mean_conductivity_at_300_K_without_free_carriers_W_per_m_K": {"pure": 18.7, "1e17 per cm³": 18.6, "1e18 per cm³": 18.2, "1e19 per cm³": 15.4, "1e20 per cm³": 9.09, "1e21 per cm³": 3.85}, "defects_per_cm3_that_lower_it_by": {"a tenth": 4.6e+18, "half": 9.2e+19}, "with_1e20_defects_per_cm3": {"fall_at_300_K_percent": 51, "added_thermal_resistivity_at_300_K_m_K_per_kW": 56, "conductivity_at_300_K_with_part_of_the_scattering_W_per_m_K": {"the change of mass alone": 17.5, "the change of the bonds alone": 9.22}, "other_conductivities_W_per_m_K": {"at 200 K": {"pure": 30.5, "with_defects": 12.4}, "at 400 K": {"pure": 13.2, "with_defects": 7.22}, "at 600 K": {"pure": 7.96, "with_defects": 5.07}, "with boundaries that limit free paths to 20 nm, at 300 K": {"pure": 3.87, "with_defects": 2.83}, "with boundaries that limit free paths to 100 nm, at 300 K": {"pure": 7.84, "with_defects": 4.41}, "with boundaries that limit free paths to 1000 nm, at 300 K": {"pure": 13.8, "with_defects": 6.2}}, "below_which_half_of_the_heat_is_carried_by_relaxation_times_at_300_K": {"frequency_THz": {"pure": 1.2}, "free_path_nm": {"pure": 190}}, "mean_scattering_rates_of_phonons_at_300_K_per_ns": {"0.5 THz": {"by_their_mass_alone": 0.016, "in_the_pure_crystal": 3.9}, "1 THz": {"by_their_mass_alone": 0.28, "in_the_pure_crystal": 8.0}, "1.5 THz": {"by_their_mass_alone": 1.9, "in_the_pure_crystal": 42}, "2 THz": {"by_their_mass_alone": 9.6, "in_the_pure_crystal": 100}}}, "lowest_resonance": {"frequency_THz": 3.1}, "the_guest's_neighbours": [{"to": "2 Zn", "distance_Å": 2.02, "stretching_constant_eV_per_Å2": 3.2}, {"to": "1 Zn", "distance_Å": 3.32, "stretching_constant_eV_per_Å2": -0.5}, {"to": "1 Zn", "distance_Å": 3.33, "stretching_constant_eV_per_Å2": -0.5}], "Se's_neighbours_in_the_pure_crystal": [{"to": "4 Zn", "distance_Å": 2.44, "stretching_constant_eV_per_Å2": 4.1}], "principal_stiffnesses_against_moving_that_atom_alone_eV_per_Å2": {"F": [1.2, 3.0, 7.4], "Se in the pure crystal": [8.8, 8.8, 8.8]}}}, "structure": {"host": {"cell_in_Å": {"r²SCAN": {"a": 5.667}, "HSE06": {"a": 5.701}, "PBEsol": {"a": 5.64}}, "sites_in_r²SCAN": [["Zn", "4a", 0.0, 0.0, 0.0], ["Se", "4c", 0.25, 0.25, 0.25]], "starting_structure": "a measured one from the Crystallography Open Database"}, "the_guest's_place_in_r²SCAN_as_fractions_of_the_cell": [0.251, 0.14, 0.251], "nearby_atoms_in_r²SCAN_in_Å_from_the_guest_with_x_along_a_and_y_in_the_plane_of_a_and_b": [["F", 0.0, 0.0, 0.0], ["Zn", -1.3, -0.84, -1.3], ["Zn", 1.3, -0.84, 1.31], ["Zn", 1.7, 2.32, -1.71], ["Zn", -1.71, 2.32, 1.7], ["Se", -2.82, -2.21, 0.02], ["Se", -0.03, -2.21, 2.81], ["Se", 2.81, -2.21, -0.03], ["Se", 0.02, -2.21, -2.82], ["Se", 2.73, 0.6, 2.73], ["Se", -2.74, 0.6, -2.74], ["Se", 2.85, 0.59, -2.86], ["Se", -2.86, 0.59, 2.85], ["Zn", -1.44, -3.66, 1.43], ["Zn", 1.43, -3.66, -1.44]]}, "notes": {"on all the methods": ["These values are for this defect alone, spread at random, with no clusters or precipitates. The higher concentrations may be far more than the crystal can dissolve.", "A charged defect comes with free carriers or with other defects that balance its charge, and their own scattering is left out, as is any heat that carriers conduct. For a shallow dopant, the free carriers can scatter more than the dopant does.", "The charge's pull on the ions is included only within the supercell. In 16 tests in r²SCAN, carrying it on to 11 Å by Coulomb's law typically raised the added resistivity by about 10% (from −4 to +21%), so it's probably a little low here, unless other charges screen that pull. The rates at the lowest frequencies typically rose by half, and at most nearly threefold, while some others fell. In 56 more tests it moved the lowest resonance by over 10% in about a tenth, and at most by a factor of two.", "In r²SCAN the guest has moved 0.6 Å off the site of the Se that it replaces, so it isn't a plain substitution.", "Spin–orbit coupling is left out.", "In r²SCAN, the added resistivity at 1e20 per cm³ changes by 2.4% without the finest mesh of wavevectors, by relaxation times, and by 2.7% if the second neighbours' own force constants come from the strain alone.", "The pure crystal's own force constants and scattering rates were calculated once beforehand, in 722 core-hours, which the runs below leave out.", "VASP prints its BRMIX warning once in a charged cell's first, rough run, since that starts from neutral atoms' density. That one is harmless."], "on r²SCAN": ["One distortion of the atoms around the defect is nearly unstable, with 4.7% of its stiffness in the pure crystal. Small errors in the force constants then matter much, so these values are rough."], "on PBEsol": ["One distortion of the atoms around the defect is nearly unstable, with 4.4% of its stiffness in the pure crystal. Small errors in the force constants then matter much, so these values are rough."]}, "run_times": ["r²SCAN relaxation in VASP, 4 runs (64 to 216 atoms): 1,580 to 4,265 s each on 32 vCPUs (AMD EPYC, Intel Xeon).", "r²SCAN relaxation in VASP (64 atoms): 185 s on 16 vCPUs (Intel Xeon).", "r²SCAN force constants in VASP, 4 runs (64 atoms): 749 to 1,899 s each on 16 vCPUs (AMD EPYC, Intel Xeon).", "the change in the force constants, and the supercell's stability, 8 runs: 1 to 3 s each on 4 vCPUs (AMD EPYC, Intel Xeon).", "r²SCAN force constants in VASP, 5 runs (216 atoms): 6,784 to 7,762 s each on 32 vCPUs (AMD EPYC, Intel Xeon).", "the T-matrix, and the Boltzmann equation in phono3py, 3 runs: 316 to 462 s each on 16 vCPUs (AMD EPYC, Intel Xeon).", "the scattering's phase shifts, for any resonances, 3 runs: 91 to 129 s each on 16 vCPUs (AMD EPYC).", "HSE06 relaxation in VASP (64 atoms): 1,496 s on 32 vCPUs (AMD EPYC).", "HSE06 force constants in VASP, 5 runs (64 atoms): 1,438 to 3,506 s each on 32 vCPUs (AMD EPYC, Intel Xeon).", "PBEsol relaxation in VASP (64 atoms): 328 s on 16 vCPUs (AMD EPYC).", "PBEsol force constants in VASP (64 atoms): 1,589 s on 16 vCPUs (Intel Xeon)."]}